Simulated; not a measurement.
{"formula": "Sc4ZrRh5", "space_group": "P4/mmm", "property": "Bader charges", "method": {"name": "r²SCAN, with Bader's analysis of the density", "program": "our DFT code", "known_error": "In our tests on over 100 crystals, our DFT code's and VASP's mean charges of an element differed by 0.01 e in the median, and by about 0.3 e at most, in perchlorates, where our DFT code's match a calculation with all the electrons."}, "notes": ["A Bader charge is not an oxidation state: in a salt it's usually smaller, and in an alloy it also counts how the atoms share the space.", "Our own script averages the atoms' charges, and gives any maximum of the density on a bond between two like atoms of a non-metal or metalloid to those atoms.", "Electrons between the atoms, as in an electride, count as an atom's unless the density has a maximum there."], "structure": {"cell": {"a": 3.221, "c": 16.212}, "sites": [["Sc", "2g", 0, 0, 0.2036], ["Sc", "2g", 0, 0, 0.4011], ["Zr", "1a", 0, 0, 0], ["Rh", "1d", 0.5, 0.5, 0.5], ["Rh", "2h", 0.5, 0.5, 0.1002], ["Rh", "2h", 0.5, 0.5, 0.3009]], "relaxed_in": "r²SCAN", "starting_structure": "a calculated one from the Alexandria database"}, "values": {"mean_charges_e": {"Sc": 1.58, "Zr": 1.61, "Rh": -1.58}, "mean_basin_volumes_Å3": {"Sc": 10.2, "Zr": 13.0, "Rh": 22.9}}, "ground_state": {"method": "r²SCAN", "program": "our DFT code", "energy_above_hull_meV_per_atom": 16, "magnetic_order": "none"}, "run_times": {"this_property": ["Our DFT code, r²SCAN single point with Bader charges (10 atoms, 484 k-points): 23 s on 4 vCPUs (AMD EPYC)."]}}